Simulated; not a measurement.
{"formula": "Mg5RhAu6", "space_group": "Immm", "property": "plasma frequency and Fermi velocity", "method": {"name": "r²SCAN", "program": "The DFT code and BoltzTraP2 26.3.1", "known_error": "In our tests on 28 metals, its plasma frequencies missed the measured ones by 13% in the median and were mostly too high, most of all in the magnets Fe and FeSn, at 1.7 and 2.6 times the measured."}, "notes": ["BoltzTraP2 interpolated the bands from 3306 irreducible k-points. The sums over the Fermi surface are at 300 K, without spin–orbit coupling. The plasma frequency is Drude's, unscreened. All electrons are taken to have one mean free path λ, which isn't calculated. Correlations that make electrons heavier are left out."], "values": {"plasma_frequency_eV": 5.41, "rms_fermi_velocity_1e5_m_per_s": 7.39, "resistivity_times_mean_free_path_1e-16_ohm_m2": 13.7, "lowest_plasma_frequency_eV": 4.79, "highest_plasma_frequency_eV": 5.69, "resistivity_times_mean_free_path_along_best_axis_1e-16_ohm_m2": 11.8, "resistivity_times_mean_free_path_along_worst_axis_1e-16_ohm_m2": 17.2}, "structure": {"cell": {"a": 4.385, "b": 7.011, "c": 13.253}, "sites": [["Mg", "2a", 0, 0, 0], ["Mg", "4i", 0, 0, 0.3486], ["Mg", "4j", 0.5, 0, 0.1727], ["Rh", "2d", 0.5, 0, 0.5], ["Au", "4h", 0, 0.2682, 0.5], ["Au", "8l", 0, 0.2461, 0.1669]], "relaxed_in": "r²SCAN", "starting_structure": "a calculated one from the Alexandria database"}, "ground_state": {"method": "r²SCAN", "program": "dft", "energy_above_hull_meV_per_atom": 32, "magnetic_order": "none"}, "notes_on_the_results": {"notes": ["The plasma frequency is 5.69 eV along a, 5.69 along b and 4.79 along c, with a root mean square of 5.41. On their own k-mesh, these sums have 0.35 states per eV and atom at the Fermi level.", "The resistivity times λ is 11.8 × 10⁻¹⁶ Ω m² along b, 13.1 along a and 17.2 along c, with a harmonic mean of 13.7."]}, "run_times": {"this_property": ["r²SCAN single point with band energies, 11 runs (12 atoms, 243 k-points): from 11 s (bands at 77 k-points) to 35 s (bands at 1,178 k-points) on 16 vCPUs (AMD EPYC), summing to 4.2 min.", "BoltzTraP2, band interpolation and Boltzmann transport, 4 runs (12 atoms, 6 bands): from 9 s (77 irreducible k-points) to 15 s (1,178 irreducible k-points) on 4 vCPUs (Intel Xeon), summing to 45 s.", "BoltzTraP2, band interpolation and Boltzmann transport (12 atoms, 6 bands, 3,306 irreducible k-points): 38 s on 32 vCPUs (AMD EPYC).", "Together these used 90 vCPU-minutes."]}}